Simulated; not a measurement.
{"title": "an adsorbed AlBr taking Br from the terrace, and leaving as AlBr₂, on NiAl(110) with 4 Br on the cell's terrace", "sort": "a metal adatom's uptake of a ligand, and its desorption", "process": "chemical etching, by neutral molecules or atoms in a vacuum, with no ions, light or solvent", "equation": "*AlBr + *Br → AlBr₂(g)", "notation": "A star marks an atom or group that is bound to the metal, and (g) one molecule in the gas. The adatom is written with every ligand that touches it, whether or not that also touches the terrace.", "surface": "NiAl(110), with one Al adatom as *AlBr, and 4 further Br on the terrace in each cell (4.3 per nm²). A learned potential relaxed 240 arrangements, and DFT 3 of the lowest that have just those ligands on the adatom, a further Br near it and a whole terrace. The lowest that kept those ligands and the terrace in DFT is used, and another form may be lower.", "series": [{"series": "A metal's adatom takes a ligand from the terrace and desorbs (the element that it takes: Br; the atoms of that element that it already has: 1; its other ligands, which are O atoms: 0; the atoms of that element on the cell's terrace: 4)", "what_changes": "the metal and its face", "here": "Al on NiAl(110)"}, {"series": "A metal's adatom takes a ligand from the terrace and desorbs (the metal and its face: Al on NiAl(110); the atoms of that element that it already has: 1; its other ligands, which are O atoms: 0; the atoms of that element on the cell's terrace: 4)", "what_changes": "the element that it takes", "here": "Br"}, {"series": "A metal's adatom takes a ligand from the terrace and desorbs (the metal and its face: Al on NiAl(110); the element that it takes: Br; its other ligands, which are O atoms: 0; the atoms of that element on the cell's terrace: 4)", "what_changes": "the atoms of that element that it already has", "here": 1}, {"series": "A metal's adatom takes a ligand from the terrace and desorbs (the metal and its face: Al on NiAl(110); the element that it takes: Br; the atoms of that element that it already has: 1; its other ligands, which are O atoms: 0)", "what_changes": "the atoms of that element on the cell's terrace", "here": 4}], "method": {"slab": "The slab was cut from the bulk crystal, with 4 atomic layers. The lowest 2 are held at the bulk's places. For this record DFT relaxed all but the 32 held atoms of the slab's 70 (Al₃₃Ni₃₂Br₅), in a periodic cell of 11.43 by 9.90 Å at 125° (0.92 nm²) that is 22.5 Å high.", "dft": "Plane-wave PAW DFT, with a cutoff of 510 eV (around which the plane waves fade out), a 3×3 mesh of k-points centred on Γ, Gaussian smearing of 0.2 eV and a dipole correction. Each gas is one molecule in a box, at the same cutoff. Structures were converged on r²SCAN+rVV10's own forces, to 0.03 eV/Å unless a doubt says otherwise, by our optimiser, in which a learned potential only chooses the next point. Each energy is then a single point with a search for lower electronic states, magnetic ones included. The values in rev-vdW-DF2 and RPBE are such single points on r²SCAN+rVV10's structures, and not those methods' own minima or saddles. RPBE has no dispersion term, so can put a state that dispersion binds, as it does a large adsorbed molecule, far too high.", "search": "Paths were searched with the potential PET-MAD (PET-MAD-S 1.6, learned from r²SCAN without spin), with D3(BJ) added. From 4 choices of reacting atoms it relaxed 381 poses with the bonds half made, tried to climb from 15 of them to saddles, and drove the bonds from 40 other starts, and found 53 paths, repeats included. The choices were of these sorts: with Br pulled along the terrace; with Br pulled off the terrace. 6 of the lowest paths were then tried in DFT. The record gives the lowest, preferring those without side reactions. Each saddle has a negative curvature in DFT, and was followed down on both sides. A lower path, or another reaction altogether, may exist. Beside those counts, a second search from 51 new starts, with another learned potential, offered DFT two further paths.", "zero_point_terms": "They are harmonic, from the vibrations of 8 atoms at and around the reacting bonds, with all the others held.", "warnings": "The optimiser's points go through the program's interface for dynamics, which can warn of a trajectory's energy whenever the search jumps to an unrelated structure. A real change of electronic state at a given structure shows against its single point, and is then listed as a doubt."}, "known_errors": ["This sort of step hasn't been checked against measurements. In a related check of 14 measured bonds of H, O, Cl and I atoms to metals, r²SCAN+rVV10 overbound by a mean 12% (28% in the four with a halogen), where RPBE erred by 5%.", "In 25 such steps whose site and path were searched again, from other seeds and harder, the barrier moved by a mean 0.09 eV (16%). It fell by 0.1 to 0.2 eV in four, and rose by 0.1 to 0.5 eV in six. ", "Energies are electronic ones, extrapolated to no smearing, with no zero-point, thermal or entropy terms and no spin–orbit coupling. They hold for this slab and coverage, and the slab's size wasn't varied for this case.", "The adatom stands for one that a step edge, an ion or earlier etching has supplied, and the cost of making it isn't included. Real metals often etch through a thicker reacted layer, or as dimers and trimers, which weren't calculated."], "doubts": ["The leaving molecule has an open shell, for which semilocal DFT without spin–orbit coupling is less sure. That bears only on the energies to the gas."], "reacting_bonds": {"mechanism_searched": "The adatom binds one more Br, which may also stay bound to the terrace. The path ends at the adsorbed AlBr₂, if that has a minimum, and the desorption is then given only as an energy.", "bonds_to_form": ["Al65–Br67"], "bonds_free_to_break_or_stay": ["Ni52–Br67"]}, "outcome": "One saddle was found on the path. The step's largest rise is from the path's end to the products apart. At the path's end the new ligand is clear of the terrace.", "values": [{"quantity": "barrier", "definition": "The energy of the saddle less that of the surface before the step.", "eV": {"r²SCAN+rVV10": 0.03, "rev-vdW-DF2": 0.01, "RPBE": -0.02}, "agreement": "The slab's 2 methods with dispersion span 0.02 eV.", "zero_point_term_to_add_eV": {"r²SCAN+rVV10": -0.01}}, {"quantity": "reverse barrier", "definition": "The energy of the saddle less that of the path's end.", "eV": {"r²SCAN+rVV10": 0.25, "rev-vdW-DF2": 0.27, "RPBE": 0.31}, "agreement": "The slab's 2 methods with dispersion span 0.02 eV, or 8% of r²SCAN+rVV10's value.", "zero_point_term_to_add_eV": {"r²SCAN+rVV10": 0.0}}, {"quantity": "largest rise", "definition": "Each method's own largest rise from one state to a later one, between the reactants and the products, among the states that it calculated. In r²SCAN+rVV10 it's from the path's end to the products apart.", "eV": {"r²SCAN+rVV10": 3.38, "rev-vdW-DF2": 3.13, "RPBE": 2.26}, "agreement": "The slab's 2 methods with dispersion span 0.25 eV, or 7% of r²SCAN+rVV10's value.", "zero_point_term_to_add_eV": {"r²SCAN+rVV10": -0.04}}, {"quantity": "reaction energy", "definition": "The energy of the products apart less that of the surface before the step. It's negative where the step releases energy. The surface after is the lowest of 6 relaxed forms.", "eV": {"r²SCAN+rVV10": 3.16, "rev-vdW-DF2": 2.87, "RPBE": 1.92}, "agreement": "The slab's 2 methods with dispersion agree on the sign, and span 0.29 eV, or 9% of r²SCAN+rVV10's value. RPBE, without dispersion, has the same sign as r²SCAN+rVV10.", "zero_point_term_to_add_eV": {"r²SCAN+rVV10": -0.04}}, {"quantity": "reaction energy before anything leaves", "definition": "The energy of the path's end less that of the surface before the step. The path's end may not be the adsorbed product's lowest form.", "eV": {"r²SCAN+rVV10": -0.22, "rev-vdW-DF2": -0.27, "RPBE": -0.34}, "agreement": "The slab's 2 methods with dispersion agree on the sign, and span 0.05 eV, or 23% of r²SCAN+rVV10's value. RPBE, without dispersion, has the same sign as r²SCAN+rVV10.", "zero_point_term_to_add_eV": {"r²SCAN+rVV10": 0.0}}, {"quantity": "desorption energy of what leaves", "definition": "The energy of the products apart less that of the path's end. It includes the surface's relaxation afterwards, and no barrier to it was searched for. The path's end may not be the adsorbed product's lowest form.", "eV": {"r²SCAN+rVV10": 3.38, "rev-vdW-DF2": 3.13, "RPBE": 2.26}, "agreement": "The slab's 2 methods with dispersion agree on the sign, and span 0.25 eV, or 7% of r²SCAN+rVV10's value. RPBE, without dispersion, has the same sign as r²SCAN+rVV10.", "zero_point_term_to_add_eV": {"r²SCAN+rVV10": -0.04}}, {"quantity": "reaction energy to the lowest adsorbed product found", "definition": "The energy of the lowest adsorbed product of a separate search, to which no path was calculated, less that of the surface before the step. In it the adatom is on 4 terrace atoms, and has Br at 2.28 Å (clear of the terrace) and Br at 2.36 Å (on 1 terrace atom).", "eV": {"r²SCAN+rVV10": -0.34, "rev-vdW-DF2": -0.32, "RPBE": -0.34}, "agreement": "The slab's 2 methods with dispersion agree on the sign, and span 0.02 eV, or 6% of r²SCAN+rVV10's value. RPBE, without dispersion, has the same sign as r²SCAN+rVV10."}, {"quantity": "desorption energy from the lowest adsorbed product found", "definition": "The energy of the products apart less that of this adsorbed product. No barrier to it was searched for.", "eV": {"r²SCAN+rVV10": 3.5, "rev-vdW-DF2": 3.19, "RPBE": 2.26}, "agreement": "The slab's 2 methods with dispersion agree on the sign, and span 0.31 eV, or 9% of r²SCAN+rVV10's value. RPBE, without dispersion, has the same sign as r²SCAN+rVV10."}], "rate_constants": {"about": "log₁₀ of rates in s⁻¹ over one saddle at one site, by harmonic transition-state theory. Each takes its method's energies, and r²SCAN+rVV10's quantum vibrations of the atoms that the zero-point terms cover, with those under 50 cm⁻¹ raised to that. The spread is that of the methods with dispersion. It isn't the whole error, since tunnelling, other paths, anharmonic motion and the other atoms' entropy are left out. None is given where a barrier is too low for the theory, or from a molecule that the method binds by under 3kT. They haven't been checked against measurements, and aren't rates of growth or etching.", "tables": [{"of": "Backwards from the path's end over the saddle.", "rates": [{"celsius": 25, "log10_per_second": {"r²SCAN+rVV10": 8.1, "rev-vdW-DF2": 7.7, "RPBE": 7.0}, "spread_in_decades": 0.4}, {"celsius": 250, "log10_per_second": {"r²SCAN+rVV10": 9.9, "rev-vdW-DF2": 9.7, "RPBE": 9.3}, "spread_in_decades": 0.2}, {"celsius": 600, "log10_per_second": {"r²SCAN+rVV10": 10.9, "rev-vdW-DF2": 10.7, "RPBE": 10.5}, "spread_in_decades": 0.2}]}]}, "notes": ["In the surface after the step the other adsorbed Br atoms are in the lowest arrangement that was relaxed for this record, so the energies to the gas include their rearranging."], "states": {"about": "All of these are r²SCAN+rVV10's, unless a key names another method. An atom's number is its place in the cell, and a bonded neighbour is any atom within about 1.3 times the sum of the covalent radii, which at a saddle can be a mere contact. Energies count from the surface before the step, with any arriving gas far away. An imaginary wavenumber is from DFT's curvature along a direction that the optimiser's model gave, so its size is a lower limit. Atoms' moments are Hirshfeld's. Where a molecule has no bound empty level, its LUMO is a state of its box. A d band's centre is taken from 10 eV below the Fermi level to 5 eV above. The dipole is the whole cell's, and is positive where its positive end is on top.", "in_order": [{"state": "the surface before the step", "is": "a minimum", "energy_eV": 0.0, "lengths_Å": {"Al65–Br67": 3.35, "Ni52–Br67": 2.46}, "bonded_neighbours_Å": {"Ni52": "Al44 2.41, Al58 2.43, Al42 2.44, Al63 2.48, Al60 2.50, Al57 2.52, Br67 2.46, Ni37 2.76", "Al65": "Br66 2.24, Ni49 2.33, Ni55 2.35, Al62 2.76, Al63 2.76", "Br67": "Ni52 2.46, Al63 2.59"}, "bader_charges_e": {"Ni52": -1.53, "Al65": 1.72, "Br67": -0.63}, "work_function_eV": 4.88, "d_band_centres_from_the_fermi_level_eV": {"Ni52": -2.0}, "dipole_e_Å": 0.08}, {"state": "the path's start", "is": "a minimum", "energy_eV": 0.0, "lengths_Å": {"Al65–Br67": 3.34, "Ni52–Br67": 2.46}}, {"state": "the saddle", "is": "a saddle", "energy_eV": 0.03, "lengths_Å": {"Al65–Br67": 2.81, "Ni52–Br67": 2.72}, "angles_deg": {"Ni52–Br67–Al65": 109}, "imaginary_wavenumber_per_cm": 47, "bonded_neighbours_Å": {"Ni52": "Al44 2.40, Al58 2.44, Al63 2.45, Al42 2.45, Al57 2.49, Al60 2.52, Br67 2.72, Ni36 2.78", "Al65": "Br66 2.25, Br67 2.81, Ni49 2.33, Ni55 2.40, Al63 2.71, Al62 2.87", "Br67": "Al63 2.60, Al65 2.81, Ni52 2.72"}, "bader_charges_e": {"Ni52": -1.6, "Al65": 1.83, "Br67": -0.7}, "work_function_eV": 4.91, "dipole_e_Å": 0.06}, {"state": "the path's end", "is": "a minimum", "energy_eV": -0.22, "lengths_Å": {"Al65–Br67": 2.31, "Ni52–Br67": 4.2}, "bonded_neighbours_Å": {"Ni52": "Al44 2.35, Al42 2.38, Al58 2.40, Al63 2.43, Al57 2.49, Al60 2.51, Ni36 2.75, Ni37 2.76, Ni54 2.77", "Al65": "Br66 2.31, Br67 2.31, Ni49 2.41, Ni55 2.44, Al63 2.81, Al62 2.82", "Br67": "Al65 2.31"}, "bader_charges_e": {"Ni52": -1.94, "Al65": 2.0, "Br67": -0.79}, "work_function_eV": 5.05, "dipole_e_Å": -0.01, "other_bonds_since_the_reactants": "Al63–Br67 parted"}, {"state": "the surface after the step", "is": "a minimum", "bonded_neighbours_Å": {"Ni52": "Al57 2.41, Al42 2.42, Al44 2.42, Al60 2.45, Al63 2.50, Al58 2.56, Br70 2.56"}, "bader_charges_e": {"Ni52": -1.55}, "work_function_eV": 4.51, "dipole_e_Å": 0.27}, {"state": "the leaving gas", "is": "a molecule of AlBr₂", "lengths_Å": {"Al65–Br67": 2.26}, "bonded_neighbours_Å": {"Al65": "Br66 2.26, Br67 2.26", "Br67": "Al65 2.26"}, "bader_charges_e": {"Al65": 1.56, "Br67": -0.78}, "moments_muB": {"molecule": 1.0, "Al65": 0.75, "Br66": 0.13, "Br67": 0.13}, "homo_lumo_gap_eV": {"r²SCAN+rVV10": 2.19}}]}, "structures": {"about": "Positions in Å of the reacting groups and the atoms that hold them, with the vacuum along +z. The minima and saddles are r²SCAN+rVV10's. The slab is periodic in its plane, so two bonded atoms may be printed a cell apart.", "the path's start": "Ni49 2.83 3.98 11.96; Ni52 2.89 8.05 12.00; Ni55 0.08 3.98 12.03; Al62 1.44 1.92 12.04; Al63 1.43 6.05 12.07; Al65 1.52 3.97 13.89; Br66 1.52 3.76 16.12; Br67 2.29 7.21 14.23", "the saddle": "Ni49 2.82 3.96 11.94; Ni52 2.90 7.99 12.01; Ni55 0.10 3.98 12.03; Al62 1.43 1.93 12.06; Al63 1.41 6.05 12.02; Al65 1.59 4.12 13.91; Br66 1.54 3.43 16.05; Br67 2.22 6.83 14.36", "the path's end": "Ni49 2.79 4.01 11.96; Ni52 2.89 8.05 11.89; Ni55 0.11 4.00 11.99; Al62 1.43 1.93 12.10; Al63 1.46 6.10 12.11; Al65 1.50 4.02 14.00; Br66 1.49 2.14 15.33; Br67 1.62 5.94 15.29"}, "run_times": ["search for an adatom's site with the learned potential PET-MAD and D3(BJ), 2 runs (70 atoms): 357 to 597 s each on 16 vCPUs (AMD EPYC, Intel Xeon).", "r²SCAN+rVV10 relaxation, with the learned potential PET-MAD choosing the steps, 13 runs (67 to 70 atoms): 62 to 725 s each on 16 vCPUs (AMD EPYC, Intel Xeon, Intel Xeon 6975P-C).", "r²SCAN+rVV10 single point, with a search for lower electronic states, 16 runs (67 to 70 atoms): 297 to 883 s each on 16 vCPUs (AMD EPYC, Intel Xeon, Intel Xeon 6975P-C).", "r²SCAN+rVV10 relaxations of a molecule in the DFT code, from several shapes and spins (3 atoms): 226 s on 8 vCPUs (AMD EPYC).", "starts for a second search with the learned potential PET-MAD and D3(BJ), 2 runs (70 atoms): 168 to 174 s each on 8 vCPUs (AMD EPYC, Intel Xeon).", "searches for saddles and their ends with a learned potential, and not DFT, 2 runs (70 atoms): 14 to 15 s each on one shared H100.", "single points on a second search's paths with the learned potential PET-MAD and D3(BJ), 2 runs (70 atoms): 50 to 58 s each on 4 vCPUs (AMD EPYC).", "search for the step's paths with the learned potential PET-MAD and D3(BJ), 2 runs (70 atoms): 423 to 1,100 s each on 16 vCPUs (AMD EPYC).", "r²SCAN+rVV10 search for saddles and their ends in the DFT code, with the learned potential PET-MAD choosing the steps (70 atoms): 885 s on 16 vCPUs (AMD EPYC).", "relaxations with the learned potential PET-MAD and D3(BJ) (67 atoms): 692 s on 8 vCPUs (AMD EPYC).", "r²SCAN+rVV10 relaxation of a molecule in the DFT code, with the learned potential PET-MAD choosing the steps, 2 runs (3 atoms): 37 to 42 s each on 8 vCPUs (AMD EPYC).", "r²SCAN+rVV10 single point of a molecule in the DFT code, with a search for lower electronic states, 2 runs (3 atoms): 20 to 31 s each on 8 vCPUs (AMD EPYC).", "rev-vdW-DF2 single point of a molecule in the DFT code, with a search for lower electronic states (3 atoms): 23 s on 8 vCPUs (AMD EPYC).", "RPBE single point of a molecule in the DFT code, with a search for lower electronic states (3 atoms): 16 s on 8 vCPUs (AMD EPYC).", "rev-vdW-DF2 single point, with a search for lower electronic states, 2 runs (70 atoms): 173 to 193 s each on 16 vCPUs (AMD EPYC, Intel Xeon).", "RPBE single point, with a search for lower electronic states, 2 runs (70 atoms): 166 to 193 s each on 16 vCPUs (AMD EPYC, Intel Xeon).", "rev-vdW-DF2 single points on 3 structures in the DFT code, with a search for lower electronic states (70 atoms): 503 s on 16 vCPUs (AMD EPYC).", "RPBE single points on 3 structures in the DFT code, with a search for lower electronic states (70 atoms): 739 s on 16 vCPUs (Intel Xeon Platinum 8488C).", "r²SCAN+rVV10 force constants by finite differences in the DFT code, 4 runs (67 to 70 atoms): 344 to 1,215 s each on 16 vCPUs (AMD EPYC).", "r²SCAN+rVV10 force constants by finite differences in the DFT code (3 atoms): 86 s on 8 vCPUs (AMD EPYC)."]}